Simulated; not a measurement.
{"formula": "GaAl2As3", "space_group": "Cc", "property": "point defect", "of": {"defect": "Ga on Al's site", "site": ["Al", "4a", 0.4993, 0.0834, 0.4999]}, "method": {"name": "DD-RSH-CAM supercell at one k-point, with the atoms held where r²SCAN left them after a search in PBEsol, and corrected for its size", "program": "VASP 6.6.1, with our DFT code for the band gap and the permittivities, and pydefect 0.10.1 for the correction", "known_error": "This sort of defect wasn't checked systematically, but donors' levels deeper than 0.1 eV were 0.4 eV from measured ones on average, and anion vacancies' 0.2 eV."}, "notes": ["An electron that might trap itself beside it wasn't sought. Only the nearest neighbours are listed, so longer bonds may be left out.", "The remaining notes are on the crystal's structure and ground state.", "The gap in r²SCAN is typically 20 to 30% too narrow, by our tests."], "structure": {"cell": {"a": 6.948, "b": 12.043, "c": 6.948, "beta": 109.41}, "sites": [["Ga", "4a", 0, 0.0831, 0], ["Al", "4a", 0.0001, 0.2499, 0.4999], ["Al", "4a", 0.4993, 0.0834, 0.4999], ["As", "4a", 0.3745, 0.4166, 0.1248], ["As", "4a", 0.3749, 0.2501, 0.6251], ["As", "4a", 0.3752, 0.0834, 0.125]], "relaxed_in": "r²SCAN", "starting_structure": "a calculated one from the Alexandria database"}, "values": {"host_band_gap_eV": 2.16, "stable_charges": [0], "transition_levels": []}, "ground_state": {"method": "r²SCAN", "program": "our DFT code", "energy_above_hull_meV_per_atom": 3, "magnetic_order": "none"}, "notes_on_the_results": {"notes": ["Charges from +2 to −2 were calculated, in a supercell of 48 atoms whose images lie 10.6 Å apart. There, at one mean-value k-point, away from Γ, VASP relaxed 17 defect structures with PBEsol, and then, with r²SCAN, the best at each charge that the defect held. A relaxation stops, often at its first step in the second functional, once it is predicted to gain under 4 meV more in the first or 8 meV in the second, and that gain is counted. One that runs out of steps may have up to 50 meV left. The size correction (after Kumagai and Oba) uses a static permittivity of 11.2. Of two sites it is on the one that is lowest at a charge of 0, by 0.00 eV in PBEsol. Its other charges were started only there, and on another site its levels may differ.", "VASP then ran DD-RSH-CAM on one of the defect's structures and on the perfect cell, with the atoms held. Those are the states that were stable in r²SCAN or might become so, and the hybrid hasn't tested any other charge. The valence-band top is the perfect cell's highest level, moved by r²SCAN's step from its k-point to the true top, and the gap of 2.2 eV is DD-RSH-CAM's by our DFT code. DD-RSH-CAM's share of exact exchange falls from 100% at short range to 11% at long range, which is the inverse of the crystal's electronic permittivity, and is half way between at 0.4 Å.", "The defect is neutral at every Fermi level, with no level found in the gap. No positive state was found to be stable in the gap. No negative state was found to be stable in the gap.", "Counting from the valence-band top, the study from r²SCAN's energies, in HSE06's gap of 2.1 eV, has no level in the gap.", "At a charge of 0, it has 4 As at 2.46 Å, where Al had 4 As at 2.46 Å."]}, "run_times": {"this_property": ["Our DFT code, r²SCAN DFPT permittivity and Born charges with their ground state (12 atoms, 4×4×4 k-mesh, 6×6×6 k-mesh for the density and further k-points of its own for the field's response): 7 s on one H100 GPU.", "Our DFT code, RPA@r²SCAN dielectric matrix at one q-point with its ground state (12 atoms, 3 k-points, 1,144 empty bands, 150 eV screening cutoff): 32 s on 16 vCPUs (Intel Xeon).", "Our DFT code, DD-RSH-CAM single point (12 atoms, 36 k-points): 65 s on 16 vCPUs (Intel Xeon 6975P-C).", "Our DFT code, DD-RSH-CAM's screened stand-in single point with band energies (12 atoms, 36 k-points, bands at 1 k-point): 59 s on 16 vCPUs (AMD EPYC).", "Our DFT code, r²SCAN single point (12 atoms, 36 k-points): 12 s on 4 vCPUs (AMD EPYC).", "Our DFT code, HSE06 single point with band energies (12 atoms, 36 k-points, bands at 1 k-point): 69 s on 16 vCPUs (AMD EPYC).", "Our DFT code, r²SCAN single point with band energies (12 atoms, 80 k-points, bands at 4 k-points): 15 s on 4 vCPUs (AMD EPYC).", "Our DFT code, r²SCAN DFPT Γ-point phonons, permittivity and Born charges with their ground state (12 atoms, 4×4×4 k-mesh, 6×6×6 k-mesh for the density and further k-points of its own for the field's response): 83 s on 16 vCPUs (AMD EPYC).", "pydefect, finite-size charge corrections, 14 runs: 1 to 2 s each on 4 vCPUs (AMD EPYC), summing to 26 s.", "Its runs, timed or not, include those on the perfect crystal, and the semilocal search for the defect's structures."]}}